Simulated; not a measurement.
{"formula": "BaMo6Te6", "space_group": "P-6", "property": "relaxed structure and formation energy", "method": {"name": "r²SCAN+rVV10", "program": "dft"}, "notes": ["A learned potential took the relaxation's first steps, and DFT finished it. No distortion of lower symmetry was looked for, except any that an order of spins or orbitals brings, so the crystal may be unstable against one.", "The values with spin–orbit coupling rest on a further run, with no atom moved. All the others leave it out.", "The hull is built from a list of measured and predicted phases of these elements, in the same method. Most of those were relaxed by a learned potential and then loosely by DFT, which in a few left the potential's cell as it was.", "In our tests the cohesive energies of 22 transition metals missed by 0.4 eV per atom on average, and a compound carries its elements' errors in proportion.", "A label such as Mo1 counts that element's sites, in the structure's order.", "The formation energy is relative to bcc Ba, bcc Mo and trigonal Te.", "Our list of phases has no other structure of this formula, so none was compared.", "The relaxed crystal is itself among the listed phases, one from the Materials Project."], "caution": "Some of these results are doubtful; see the notes after them.", "structure": {"cell": {"a": 9.45, "c": 4.59}, "sites": [["Ba", "1a", 0, 0, 0], ["Mo", "3j", 0.192, 0.4923, 0], ["Mo", "3k", 0.1583, 0.6354, 0.5], ["Te", "3j", 0.4065, 0.3646, 0], ["Te", "3k", 0.0244, 0.2946, 0.5]], "relaxed_in": "r²SCAN+rVV10", "before_relaxation": {"source": "a calculated one from the Alexandria database", "space_group": "P-6", "cell": {"a": 9.58, "c": 4.624}, "sites": [["Ba", "1a", 0, 0, 0], ["Mo", "3j", 0.1919, 0.4928, 0], ["Mo", "3k", 0.1595, 0.6364, 0.5], ["Te", "3j", 0.4034, 0.3658, 0], ["Te", "3k", 0.026, 0.2979, 0.5]]}}, "values": {"formation_energy_eV_per_atom": -0.562, "energy_above_hull_meV_per_atom": 0, "cohesive_energy_eV_per_atom": 4.66, "band_gap_eV": 0.0, "states_at_fermi_level_per_eV_per_atom": 0.15, "unenhanced_sommerfeld_coefficient_mJ_per_K2_per_mol_of_atoms": 0.35, "density_g_per_cm3": 6.92, "volume_Å3_per_atom": 27.31, "magnetic_order": "none", "formation_energy_with_spin_orbit_eV_per_atom": -0.554, "band_gap_with_spin_orbit_eV": 0.0, "states_at_fermi_level_with_spin_orbit_per_eV_per_atom": 0.15, "dimensions_of_bonding": 3, "is_polar": false, "nearest_neighbours_Å": {"Mo–Mo": 2.63, "Mo–Te": 2.81, "Ba–Te": 3.53}, "neighbours": {"Ba": "9 Te (6 at 3.53 and 3 at 3.66 Å)", "Mo1": "6 Mo (2 at 2.63, 2 at 2.75 and 2 at 2.76 Å) and 4 Te (1 at 2.81, 1 at 2.83 and 2 at 2.88 Å)", "Mo2": "6 Mo (2 at 2.65, 2 at 2.75 and 2 at 2.76 Å) and 4 Te (1 at 2.81, 1 at 2.84 and 2 at 2.87 Å)", "Te1": "4 Mo (1 at 2.81, 1 at 2.83 and 2 at 2.87 Å) and 1 Ba at 3.66 Å", "Te2": "4 Mo (1 at 2.81, 1 at 2.84 and 2 at 2.88 Å) and 2 Ba at 3.53 Å"}, "lowest_mixture_of_other_formulas": [{"formula": "Ba2Mo15Te19", "space_group": "R-3c", "share_of_atoms": 0.815, "formation_energy_eV_per_atom": -0.498, "structure_is_by_analogy": true}, {"formula": "Mo", "share_of_atoms": 0.122}, {"formula": "BaTe", "space_group": "Fm-3m", "share_of_atoms": 0.063, "formation_energy_eV_per_atom": -2.114, "structure_is_from": "the Materials Project"}], "energy_above_that_mixture_meV_per_atom": -22}, "notes_on_the_results": {"notes": ["The states at the Fermi level are averaged over about 0.1 eV. Its bands overlap so little that this average may be what gives it most of them, so they and the Sommerfeld coefficient are only rough.", "Through its 9 Te, Ba shares faces with 2 Ba and 3 Mo, edges with 6 Mo, and corners with 15 Mo. Through its 4 Te, Mo1 shares a face with 1 Ba, edges with 4 Mo, and corners with 3 Ba and 4 Mo (Mo–Te–Mo 55 to 106°). Through its 4 Te, Mo2 shares edges with 2 Ba and 4 Mo, and corners with 2 Ba and 4 Mo (Mo–Te–Mo 56 to 106°).", "No lower state came from starting with parallel spins.", "It has no gap, as the valence and conduction bands overlap, by at least 0.15 eV.", "With spin–orbit coupling it has no gap, as the valence and conduction bands overlap by at least 0.14 eV. Without it there is none, as they overlap by at least 0.15 eV. The two overlaps come from different k-points, so a change in them needn't all be the coupling's.", "Its bands, in r²SCAN+rVV10, touch or overlap only slightly, and that functional can close a real gap."], "on_the_method": {"known_error": "On compounds with a large volume per atom in our tests, it missed measured formation enthalpies by 0.06 eV per atom and volumes by 1.7% on average. Its competing phases and elements may have used any of our builds. Put on one zero, their energies agreed within 0.13 meV per atom in nine of ten, but about one magnetic run in fifty ended in another state."}}, "run_times": {"relaxation_and_ground_state": ["The learned potential PET-MAD, first guess at the structure, which DFT may not use (13 atoms): 18 s on 4 vCPUs (AMD EPYC).", "r²SCAN+rVV10 single point, 3 runs (13 atoms): from 19 s (128 k-points, light settings) to 34 s (45 k-points, spin-polarised) on 4 vCPUs (AMD EPYC), summing to 77 s.", "r²SCAN+rVV10 single point, 3 runs (13 atoms): from 12 s (128 k-points, spin-polarised, light settings) to 18 s (297 k-points) on 16 vCPUs (AMD EPYC), summing to 43 s.", "r²SCAN+rVV10 relaxation (13 atoms, 63 k-points, 5 steps): 13 s on 16 vCPUs (AMD EPYC).", "r²SCAN+rVV10 single point with band energies, 3 runs (13 atoms, 112 k-points): from 13 s (bands at 29 k-points) to 52 s (bands at 284 k-points) on 16 vCPUs (AMD EPYC), summing to 84 s.", "r²SCAN+rVV10 single point with density of states (13 atoms, 63 k-points, 504-point k-mesh for the density of states): 16 s on 16 vCPUs (AMD EPYC).", "r²SCAN+rVV10+SOC single point with density of states (13 atoms, 63 k-points, 504-point k-mesh for the density of states): 50 s on 16 vCPUs (AMD EPYC).", "r²SCAN+rVV10+SOC single point with band energies (13 atoms, 63 k-points, bands at 10 k-points): 21 s on 16 vCPUs (AMD EPYC).", "Together these used 67 vCPU-minutes."]}}